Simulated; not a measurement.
{"series": "dissociative adsorption, as the crystal changes (reaction: Ga(CH₃)₃(g) → Ga(CH₃)₂* + CH₃*; face: (001)-c(4×4)β; cover of the other sites: none; at the two atoms of one dimer (bare As and bare As))", "what_changes": "the crystal", "about": "These values are gathered from the members' own records, and the series may have further members that aren't given here. A pair of members is compared in the methods that have both. The methods disagree on it if two put it in opposite orders, each by more than any stated margin, and it's otherwise too close to tell if one is within that margin. Signs are counted likewise. A percentage is null where the mean size is within the margin. Agreement between methods doesn't show that they're right.", "quantities": [{"quantity": "the barrier from the lowest earlier minimum on the surface to the saddle, in eV"}, {"quantity": "the largest rise on the whole way from the reactants to the products, any desorption included, in eV"}, {"quantity": "the saddle's energy from the gas, in eV"}, {"quantity": "the adsorption energy, in eV", "methods_and_checks": ["Plane-wave PAW DFT on slabs in the DFT code, with no zero-point terms. A learned potential proposed the structures, r²SCAN+rVV10 converged them, and any other method is a single point on those. This sort of step missed our check against measurements. Against 3 measured activation energies of hydrides' and HCl's sticking on Si(001) and Ge(001), with zero-point terms added and the lowest of our mechanisms for each, r²SCAN+rVV10 was off by 0.33 eV on average (98% of their mean size), and too low in each. On the same structures the error was 0.26 eV (77%) in HSE06-D3(BJ), 0.21 eV (62%) in rev-vdW-DF2, 0.19 eV (57%) in RPBE. An apparent activation energy of sticking is only a rough measure of the saddle's energy from the gas. RPBE has no dispersion term, so can put a state that dispersion binds, as it does a large adsorbed molecule, far too high. The methods' agreement is therefore also counted without it."], "members": [{"member": "AlAs", "note": "Its own record lists a doubt.", "r²SCAN+rVV10": -0.62, "HSE06-D3(BJ)": -0.77, "rev-vdW-DF2": -0.54, "RPBE": 0.18}, {"member": "GaAs", "r²SCAN+rVV10": -0.58, "HSE06-D3(BJ)": -0.74, "rev-vdW-DF2": -0.5, "RPBE": 0.21}], "agreement": {"margin": 0.03, "all methods but RPBE": {"on_each_member's_sign": {"agree": 2, "disagree": 0}, "on_each_pair's_order": {"agree": 0, "disagree": 0, "too_close_to_tell": 1}}, "all methods": {"on_each_member's_sign": {"agree": 0, "disagree": 2}, "on_each_pair's_order": {"agree": 0, "disagree": 0, "too_close_to_tell": 1}}, "HSE06-D3(BJ) against r²SCAN+rVV10": {"on_each_member's_sign": {"agree": 2, "disagree": 0}, "on_each_pair's_order": {"agree": 0, "disagree": 0, "too_close_to_tell": 1}, "mean_difference": -0.155, "mean_absolute_difference_as_percent_of_the_mean_size": 25.8, "mean_absolute_difference_in_changes_between_members_as_percent_of_their_mean_size": 25.0}, "rev-vdW-DF2 against r²SCAN+rVV10": {"on_each_member's_sign": {"agree": 2, "disagree": 0}, "on_each_pair's_order": {"agree": 1, "disagree": 0}, "mean_difference": 0.08, "mean_absolute_difference_as_percent_of_the_mean_size": 13.3, "mean_absolute_difference_in_changes_between_members_as_percent_of_their_mean_size": 0.0}, "RPBE against r²SCAN+rVV10": {"on_each_member's_sign": {"agree": 0, "disagree": 2}, "on_each_pair's_order": {"agree": 0, "disagree": 0, "too_close_to_tell": 1}, "mean_difference": 0.795, "mean_absolute_difference_as_percent_of_the_mean_size": 132.5, "mean_absolute_difference_in_changes_between_members_as_percent_of_their_mean_size": 25.0}}}, {"quantity": "the reaction energy, in eV", "methods_and_checks": ["Plane-wave PAW DFT on slabs in the DFT code, with no zero-point terms. A learned potential proposed the structures, r²SCAN+rVV10 converged them, and any other method is a single point on those. This sort of step missed our check against measurements. Against 3 measured activation energies of hydrides' and HCl's sticking on Si(001) and Ge(001), with zero-point terms added and the lowest of our mechanisms for each, r²SCAN+rVV10 was off by 0.33 eV on average (98% of their mean size), and too low in each. On the same structures the error was 0.26 eV (77%) in HSE06-D3(BJ), 0.21 eV (62%) in rev-vdW-DF2, 0.19 eV (57%) in RPBE. An apparent activation energy of sticking is only a rough measure of the saddle's energy from the gas. RPBE has no dispersion term, so can put a state that dispersion binds, as it does a large adsorbed molecule, far too high. The methods' agreement is therefore also counted without it."], "members": [{"member": "AlAs", "note": "Its own record lists a doubt.", "r²SCAN+rVV10": -1.18, "HSE06-D3(BJ)": -1.41, "rev-vdW-DF2": -0.92, "RPBE": 0.06}, {"member": "GaAs", "r²SCAN+rVV10": -1.14, "HSE06-D3(BJ)": -1.38, "rev-vdW-DF2": -0.85, "RPBE": 0.13}], "agreement": {"margin": 0.03, "all methods but RPBE": {"on_each_member's_sign": {"agree": 2, "disagree": 0}, "on_each_pair's_order": {"agree": 0, "disagree": 0, "too_close_to_tell": 1}}, "all methods": {"on_each_member's_sign": {"agree": 0, "disagree": 2}, "on_each_pair's_order": {"agree": 0, "disagree": 0, "too_close_to_tell": 1}}, "HSE06-D3(BJ) against r²SCAN+rVV10": {"on_each_member's_sign": {"agree": 2, "disagree": 0}, "on_each_pair's_order": {"agree": 0, "disagree": 0, "too_close_to_tell": 1}, "mean_difference": -0.235, "mean_absolute_difference_as_percent_of_the_mean_size": 20.3, "mean_absolute_difference_in_changes_between_members_as_percent_of_their_mean_size": 25.0}, "rev-vdW-DF2 against r²SCAN+rVV10": {"on_each_member's_sign": {"agree": 2, "disagree": 0}, "on_each_pair's_order": {"agree": 1, "disagree": 0}, "mean_difference": 0.275, "mean_absolute_difference_as_percent_of_the_mean_size": 23.7, "mean_absolute_difference_in_changes_between_members_as_percent_of_their_mean_size": 75.0}, "RPBE against r²SCAN+rVV10": {"on_each_member's_sign": {"agree": 0, "disagree": 2}, "on_each_pair's_order": {"agree": 1, "disagree": 0}, "mean_difference": 1.25, "mean_absolute_difference_as_percent_of_the_mean_size": 108.2, "mean_absolute_difference_in_changes_between_members_as_percent_of_their_mean_size": 75.0}}}]}